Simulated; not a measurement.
{"material": "amorphous La₀.₆Al₀.₄O₁.₅ on monolayer MoS₂", "family": "amorphous insulators on monolayer channels", "design": {"channel": "MoS2", "host": "La", "guest": "Al", "share": 0.4, "nitrogen": 0}, "what": "one cell of amorphous La₀.₆Al₀.₄O₁.₅", "formula": "Al16La24O60", "method": "Quenched from the melt with the learned potential PET-MAD, which also gave the vibrations, and relaxed with its cell in r²SCAN (our DFT code). The gap with vibrations is from one snapshot, so its difference from the gap at rest is noisy. A gap is at Γ. It passes over one filled level for every 20 anions, and up to as many empty ones that are spread over fewer than ten atoms. The optical permittivity is from r²SCAN in VASP.", "check_against_measurements": {"summary": "This method failed its check, against 20 barriers for holes by photoemission on MoS₂ and WS₂ of one or more layers. A change of insulator was 1.31 eV off (root mean square), where 0.5 was allowed and predicting no change gives 1.28. The values were 1.0 eV off, and the worst, one each of TiO₂ and ZnO, 2.5 eV. Three changes of channel on silica were 0.95 eV off, against 0.57. Six conduction edges by internal photoemission were from 0.4 eV too low to 1.4 eV too high. These figures are from before hydrogen was tethered to the anions in the melt. The channel's gap, which the barrier for electrons subtracts, is unchecked, as are the density, the permittivity and the bonds.", "properties": {}}, "caveats": ["By our own rule, a cell is partly crystallised if its cations' strongest Bragg peak is over half a perfect crystal's. Glassy ones have 0.15 to 0.4 of it, and some lie between.", "The hybrid's gaps of these glasses can miss those of real films by about 2 eV either way. Silica's is 9.9 eV against a measured 8.9 (Afanas'ev and Stesmans, 2000)."], "quench_ps": 13.8, "partly_crystallised": false, "density_g_cm3": 5.019, "optical_permittivity_zz": 3.531, "gap_ev": {"r2scan": 4.129, "hse06": 5.133, "dielectric_dependent_pbe0": 6.164, "dielectric_dependent_pbe0_with_vibrations": 5.976}, "cations": {"Al": {"anions_around": 4.062, "median_bond_angstrom": 1.766}, "La": {"anions_around": 6.667, "median_bond_angstrom": 2.487}}, "largest_force_left_ev_angstrom": 0.016, "structure_from_learned_potential": {"lattice_angstrom": [[11.573, 0.0, 0.0], [0.0, 11.573, 0.0], [0.0, 0.0, 11.573]], "sites_fractional": [["Al", 0.6236, 0.5773, 0.2781], ["Al", 0.0471, 0.0564, 0.557], ["Al", 0.0936, 0.3105, 0.1484], ["La", 0.2024, 0.6752, 0.1129], ["La", 0.0624, 0.0152, 0.8519], ["O", 0.9623, 0.992, 0.67], ["O", 0.1423, 0.7879, 0.6251], ["Al", 0.4366, 0.493, 0.7106], ["O", 0.6257, 0.4262, 0.8721], ["O", 0.0981, 0.4318, 0.5151], ["O", 0.3139, 0.1713, 0.9237], ["O", 0.7269, 0.943, 0.7215], ["O", 0.3756, 0.896, 0.6167], ["Al", 0.739, 0.3585, 0.8016], ["O", 0.9662, 0.5965, 0.7936], ["O", 0.8917, 0.0318, 0.9729], ["O", 0.2821, 0.4475, 0.3805], ["O", 0.9318, 0.746, 0.489], ["La", 0.6978, 0.9784, 0.9146], ["O", 0.4813, 0.8427, 0.127], ["La", 0.372, 0.9449, 0.9778], ["O", 0.7318, 0.8066, 0.0146], ["Al", 0.2244, 0.438, 0.6061], ["O", 0.0295, 0.2259, 0.8296], ["La", 0.8918, 0.5085, 0.2097], ["O", 0.7754, 0.9954, 0.4631], ["La", 0.4653, 0.4771, 0.0236], ["La", 0.793, 0.1121, 0.639], ["O", 0.0158, 0.6773, 0.2234], ["O", 0.9919, 0.8298, 0.8717], ["O", 0.6198, 0.4753, 0.1677], ["O", 0.1584, 0.8779, 0.1011], ["O", 0.3324, 0.6854, 0.9296], ["La", 0.1157, 0.7865, 0.42], ["O", 0.1443, 0.44, 0.7357], ["La", 0.3569, 0.0704, 0.5163], ["La", 0.454, 0.8236, 0.3334], ["La", 0.7375, 0.6102, 0.882], ["O", 0.3423, 0.0746, 0.1444], ["O", 0.5293, 0.9843, 0.4452], ["La", 0.7923, 0.8073, 0.3699], ["O", 0.2805, 0.6948, 0.3275], ["O", 0.1259, 0.5572, 0.9595], ["O", 0.5313, 0.412, 0.6144], ["O", 0.8631, 0.4121, 0.8745], ["Al", 0.2371, 0.8982, 0.6748], ["Al", 0.6051, 0.764, 0.0892], ["La", 0.9388, 0.8206, 0.0702], ["O", 0.2369, 0.3036, 0.1028], ["O", 0.5066, 0.1635, 0.6443], ["La", 0.1758, 0.0299, 0.2362], ["O", 0.2331, 0.8996, 0.8246], ["O", 0.4967, 0.5789, 0.3602], ["Al", 0.3543, 0.5624, 0.3139], ["O", 0.216, 0.2367, 0.3738], ["O", 0.6747, 0.2059, 0.4851], ["O", 0.6817, 0.0953, 0.2702], ["O", 0.8099, 0.2921, 0.1836], ["O", 0.5191, 0.8456, 0.8526], ["La", 0.1757, 0.6537, 0.7893], ["La", 0.8815, 0.2315, 0.9969], ["La", 0.9136, 0.7867, 0.6893], ["O", 0.0156, 0.3839, 0.0376], ["O", 0.7725, 0.3901, 0.6569], ["O", 0.4741, 0.2661, 0.4108], ["O", 0.6232, 0.7484, 0.479], ["Al", 0.6497, 0.0673, 0.4144], ["La", 0.6165, 0.2796, 0.2306], ["La", 0.9732, 0.3614, 0.6677], ["La", 0.8884, 0.1092, 0.3046], ["O", 0.7487, 0.5476, 0.362], ["O", 0.3059, 0.3133, 0.5776], ["O", 0.968, 0.1883, 0.5454], ["O", 0.6518, 0.7171, 0.2255], ["O", 0.3844, 0.4106, 0.8317], ["O", 0.4803, 0.2807, 0.0755], ["O", 0.8939, 0.9269, 0.2356], ["O", 0.0548, 0.3957, 0.2679], ["O", 0.7359, 0.6848, 0.6969], ["Al", 0.3491, 0.204, 0.0722], ["Al", 0.3364, 0.3149, 0.4297], ["Al", 0.5497, 0.2731, 0.5482], ["La", 0.5008, 0.2274, 0.837], ["O", 0.0346, 0.1712, 0.1586], ["O", 0.7295, 0.2074, 0.827], ["O", 0.5096, 0.6227, 0.7517], ["O", 0.3151, 0.5532, 0.6388], ["O", 0.5629, 0.6542, 0.9884], ["O", 0.8835, 0.5967, 0.027], ["Al", 0.9767, 0.5155, 0.9328], ["Al", 0.4702, 0.7056, 0.8738], ["O", 0.5301, 0.0683, 0.9436], ["Al", 0.1413, 0.3734, 0.3843], ["La", 0.673, 0.5579, 0.5543], ["La", 0.5702, 0.8411, 0.6462], ["La", 0.1914, 0.3346, 0.8944], ["O", 0.2902, 0.9341, 0.3738], ["O", 0.1835, 0.0362, 0.6262], ["O", 0.051, 0.9947, 0.4179], ["O", 0.3464, 0.5441, 0.1645]]}, "structure_after_r2scan": {"lattice_angstrom": [[11.91, -0.001, 0.155], [-0.001, 11.393, -0.151], [0.155, -0.151, 11.525]], "sites_fractional": [["Al", 0.6176, 0.5842, 0.281], ["Al", 0.0426, 0.054, 0.555], ["Al", 0.0912, 0.311, 0.1525], ["La", 0.2017, 0.6789, 0.1115], ["La", 0.063, 0.0105, 0.8422], ["O", 0.9576, 0.988, 0.6668], ["O", 0.1384, 0.7819, 0.6187], ["Al", 0.4366, 0.4941, 0.7077], ["O", 0.6301, 0.4206, 0.8782], ["O", 0.1073, 0.4314, 0.5223], ["O", 0.3209, 0.1725, 0.9223], ["O", 0.7192, 0.9503, 0.7175], ["O", 0.3698, 0.8968, 0.6069], ["Al", 0.7452, 0.3499, 0.8134], ["O", 0.9735, 0.5767, 0.7921], ["O", 0.8959, 0.0235, 0.9699], ["O", 0.2831, 0.4496, 0.3762], ["O", 0.9241, 0.7338, 0.4877], ["La", 0.6979, 0.9803, 0.912], ["O", 0.4814, 0.8477, 0.124], ["La", 0.3741, 0.9454, 0.9698], ["O", 0.7309, 0.8061, 0.0143], ["Al", 0.2302, 0.4359, 0.6093], ["O", 0.0389, 0.2256, 0.8372], ["La", 0.8943, 0.5084, 0.2176], ["O", 0.7677, 0.9974, 0.4586], ["La", 0.4691, 0.4793, 0.0243], ["La", 0.7919, 0.1187, 0.6337], ["O", 0.0162, 0.6794, 0.2324], ["O", 0.0036, 0.8168, 0.8662], ["O", 0.6138, 0.4795, 0.1677], ["O", 0.1503, 0.8797, 0.1037], ["O", 0.3371, 0.6915, 0.9264], ["La", 0.1009, 0.7808, 0.4093], ["O", 0.1547, 0.4344, 0.7413], ["La", 0.352, 0.0767, 0.5174], ["La", 0.4443, 0.83, 0.3265], ["La", 0.7416, 0.6061, 0.8966], ["O", 0.3399, 0.0712, 0.1382], ["O", 0.5282, 0.9844, 0.4415], ["La", 0.787, 0.8038, 0.3732], ["O", 0.2715, 0.6996, 0.3217], ["O", 0.1232, 0.5639, 0.9624], ["O", 0.5336, 0.4134, 0.6112], ["O", 0.8633, 0.4068, 0.8874], ["Al", 0.233, 0.8939, 0.6631], ["Al", 0.6048, 0.7692, 0.0904], ["La", 0.9397, 0.8243, 0.0679], ["O", 0.2312, 0.2963, 0.1078], ["O", 0.504, 0.1631, 0.6414], ["La", 0.1769, 0.0386, 0.2384], ["O", 0.2329, 0.8967, 0.8149], ["O", 0.4848, 0.5972, 0.3499], ["Al", 0.3483, 0.5679, 0.3077], ["O", 0.2215, 0.2353, 0.3721], ["O", 0.6704, 0.209, 0.4816], ["O", 0.6809, 0.0959, 0.2654], ["O", 0.8109, 0.2961, 0.1858], ["O", 0.5189, 0.8476, 0.847], ["La", 0.1765, 0.6603, 0.7929], ["La", 0.8908, 0.2268, 0.0004], ["La", 0.9175, 0.7763, 0.6871], ["O", 0.0192, 0.3877, 0.0444], ["O", 0.7795, 0.3716, 0.6667], ["O", 0.4752, 0.2663, 0.4047], ["O", 0.6345, 0.7409, 0.4957], ["Al", 0.6459, 0.0685, 0.4096], ["La", 0.6173, 0.281, 0.2258], ["La", 0.9796, 0.3696, 0.6799], ["La", 0.8824, 0.1098, 0.304], ["O", 0.7393, 0.5496, 0.3605], ["O", 0.3128, 0.3127, 0.5714], ["O", 0.9671, 0.1886, 0.5479], ["O", 0.6468, 0.7259, 0.2283], ["O", 0.3905, 0.4116, 0.8312], ["O", 0.4745, 0.283, 0.0814], ["O", 0.8833, 0.9249, 0.2351], ["O", 0.0545, 0.3943, 0.278], ["O", 0.7506, 0.6715, 0.7129], ["Al", 0.3482, 0.2047, 0.0734], ["Al", 0.3402, 0.3176, 0.4216], ["Al", 0.5458, 0.2726, 0.5437], ["La", 0.5047, 0.2288, 0.8362], ["O", 0.0301, 0.1711, 0.1613], ["O", 0.7354, 0.1978, 0.8375], ["O", 0.5147, 0.6212, 0.7456], ["O", 0.317, 0.5538, 0.6433], ["O", 0.5622, 0.6587, 0.9863], ["O", 0.8882, 0.5998, 0.0344], ["Al", 0.9799, 0.5145, 0.9389], ["Al", 0.4745, 0.7051, 0.87], ["O", 0.5316, 0.0697, 0.9416], ["Al", 0.146, 0.3733, 0.3871], ["La", 0.6801, 0.5557, 0.5683], ["La", 0.5623, 0.8563, 0.6416], ["La", 0.1985, 0.3347, 0.8986], ["O", 0.2915, 0.9475, 0.3693], ["O", 0.1757, 0.0335, 0.6216], ["O", 0.0464, 0.9911, 0.4133], ["O", 0.3393, 0.5436, 0.1583]]}, "run_times": ["r²SCAN and HSE06 on the channel in our DFT code, 2 runs (3 to 12 atoms): 8 to 30 s each on 16 vCPUs (AMD EPYC, Intel Xeon).", "melt, quench and vibrations of the glass with PET-MAD, 6 runs (100 atoms): 806 to 864 s each on 4 vCPUs (Intel Xeon).", "r²SCAN relaxation of the glass in our DFT code, 6 runs (100 atoms): 93 to 363 s each on 16 vCPUs (AMD EPYC, Intel Xeon).", "levels of the glass in our DFT code, once with HSE06 and twice with dielectric-dependent PBE0, 6 runs (100 atoms): 216 to 385 s each on 16 vCPUs (AMD EPYC).", "melt and quench of the film with PET-MAD, 16 runs (122 atoms): 1,519 to 2,433 s each on 4 vCPUs (AMD EPYC).", "relaxation of the sheet on the film with PET-MAD and D3, 16 runs (158 atoms): 473 to 673 s each on 4 vCPUs (AMD EPYC).", "r²SCAN+rVV10 relaxation of the stack in our DFT code, 16 runs (158 atoms): 81 to 330 s each on 16 vCPUs (AMD EPYC, Intel Xeon)."]}